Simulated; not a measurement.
{"formula": "In7AlAs8", "space_group": "F-43m", "property": "point defect", "of": {"defect": "As on Al's site"}, "method": {"name": "r²SCAN+rVV10 supercell at one k-point, searched from several starting structures in PBEsol, corrected for its size, and set against HSE06's band edges", "program": "VASP 6.6.1, with our DFT code for the band edges and the permittivity, and pydefect 0.10.1 for the correction", "known_error": "This sort of defect wasn't checked systematically, but donors' levels deeper than 0.1 eV were 0.4 eV from measured ones on average, and anion vacancies' 0.6 eV; formation energies were 0.5 eV off for Schottky and Frenkel pairs, nearly all in halides, and a like calculation of neutral oxygen vacancies was 0.8 eV off."}, "caution": "Some of these results are doubtful; see the notes after them.", "values": {"host_band_gap_eV": 0.69, "stable_charges": [2, 1, 0], "further_charges_may_be_stable": true, "transition_levels": [{"charges": "+2/+1", "above_valence_band_eV": 0.07, "below_conduction_band_eV": 0.62}, {"charges": "+1/0", "above_valence_band_eV": 0.39, "below_conduction_band_eV": 0.3}], "formation_energy_with_fermi_level_at_valence_band_top_eV": {"+2": 0.69, "+1": 0.76, "0": 1.15}, "formation_energy_with_fermi_level_in_mid_gap_eV": 1.1, "growth_for_these_energies": {"favours_the_defect": "most", "chemical_potentials_from_elements_at_0_K_eV": {"As": 0.0, "Al": -1.22}, "in_equilibrium_with": ["the phases into which the crystal would decompose, in its place", "elemental As", "solid InAs from the Materials Project"]}, "opposite_growth": {"chemical_potentials_from_elements_at_0_K_eV": {"As": -0.72, "Al": -0.5}, "in_equilibrium_with": ["the phases into which the crystal would decompose, in its place", "elemental In", "solid InAlAs₂ from Alexandria"], "adds_to_formation_energy_eV": 1.44}, "unpaired_electrons": {"+2": 0, "+1": 1, "0": 0}, "capture_of_a_carrier": {"charge_before": 0, "captures": "hole", "zero_phonon_line_eV": 0.39, "relaxation_energy_eV": 0.13, "mean_phonon_energy_meV": 19, "huang_rhys_factor": 6.6, "classical_barrier_to_nonradiative_capture_eV": 0.14, "emission_peak_if_radiative_eV": 0.27, "emission_width_at_300_K_eV": 0.19}}, "structure": {"cell": {"a": 12.055}, "sites": [["In", "4a", 0, 0, 0], ["In", "24g", 0.0007, 0.25, 0.25], ["Al", "4b", 0.5, 0.5, 0.5], ["As", "16e", 0.3804, 0.3804, 0.3804], ["As", "16e", 0.875, 0.875, 0.875]], "relaxed_in": "r²SCAN+rVV10", "starting_structure": "an ordered model of a disordered alloy, made by putting other elements into a structure from the Materials Project or the Crystallography Open Database and relaxing it with the learned potential PET-OMat"}, "ground_state": {"method": "r²SCAN+rVV10", "program": "our DFT code", "energy_above_hull_meV_per_atom": 8, "magnetic_order": "none"}, "notes_on_the_results": {"notes": ["Charges from +2 to 0 were calculated, in a supercell of 64 atoms whose images lie 12.1 Å apart. There, at one mean-value k-point, away from Γ, VASP relaxed seven defect structures with PBEsol, and then, with r²SCAN+rVV10, the best at each charge that the defect held. A relaxation stops, often at its first step in the second functional, once it is predicted to gain under 4 meV more in the first or 8 meV in the second, and that gain is counted. One that runs out of steps may have up to 50 meV left. The size correction (after Kumagai and Oba) uses a static permittivity of 13.7, from our DFT code's perturbation theory with r²SCAN. That functional gives this crystal a direct gap of only 0.43 eV, so the permittivity is a rough one, from a coarse k-mesh that avoids the points of high symmetry.", "Aligned by the mean electrostatic potential, HSE06's valence-band top lies 0.15 eV below r²SCAN+rVV10's, and its conduction-band bottom 0.14 eV above r²SCAN+rVV10's, whose gap is 0.40 eV with the supercell's settings. Unless it is said below, a deep level stays put while those edges move, so its depth changes by that edge's shift.", "At a charge of +2, it has 4 As at 2.51 Å, where Al had 4 As at 2.50 Å. At a charge of +1, with one unpaired electron and 70% of the atoms' spin on five As, it has 4 As at 2.54 to 2.57 Å, where Al had 4 As at 2.50 Å. At a charge of 0, it has 4 As at 2.57 to 2.62 Å, where Al had 4 As at 2.50 Å.", "These energies put the crystal 8 meV per atom above its competing phases of other formulas, which is within the functional's error, so it is taken as level with them, which narrows the chemical potentials' range or fixes them.", "At a charge of 0 the defect can capture a hole from the valence-band top, which frees 0.39 eV. The atoms then move, by 3.0 amu^½ Å in mass-weighted distance, and give 0.13 eV to phonons, so the emission peaks at 0.27 eV. By the forces that set off that motion, the phonons' mean energy is 19 meV, and so the Huang–Rhys factor is 6.6. That makes the band 0.11 eV wide at half its height in the cold, and 0.19 eV at 300 K. The two states' parabolas cross 0.14 eV up, which is the classical barrier to capture without light. Any error in HSE06's gap passes into these energies. Stiff modes rule the phonons' mean energy, so the Huang–Rhys factor is a lower bound. In our tests in GaN, this method's emission peaks were 0.15 to 0.9 eV too low.", "No run was made at a negative charge, since the search stops where PBEsol shows no level of the defect's own for more electrons, so such a state isn't ruled out. That near the valence-band top, and at so high a charge, (+2/+1) may not lie in the gap at all, given the error of the correction for the cell's size. Not every starting structure settled in the search for a distortion that traps an electron at a charge of +2, so a lower state at a charge of +1 may have been missed.", "The level (+2/+1) lies inside r²SCAN's own valence band, and would leave the gap if it moved with that edge to HSE06's. Only the nearest neighbours are listed, so longer bonds may be left out.", "The remaining notes are on the crystal's structure and ground state.", "In r²SCAN+rVV10, a gap as narrow as this crystal's is often half the real one, or less."]}, "run_times": {"this_property": ["Our DFT code, r²SCAN single point, 2 runs (16 atoms): 6 s (3×3×3 k-mesh) and 12 s (5×5×5 k-mesh) on 4 vCPUs (AMD EPYC).", "Our DFT code, r²SCAN single point with band energies (16 atoms, 4×4×4 k-mesh, bands at 32 k-points): 15 s on 16 vCPUs (AMD EPYC).", "Our DFT code, r²SCAN single point with band energies, 2 runs (16 atoms, 4×4×4 k-mesh): 10 s (bands at 2 k-points) and 15 s (bands at 4 k-points) on 4 vCPUs (AMD EPYC).", "Our DFT code, HSE06 single point (16 atoms, 4×4×4 k-mesh): 91 s on 16 vCPUs (AMD EPYC).", "Our DFT code, r²SCAN DFPT permittivity and Born charges with their ground state (16 atoms, 3×3×3 k-mesh): 1.9 min on 16 vCPUs (AMD EPYC).", "Our DFT code, r²SCAN DFPT Γ-point phonons with their ground state (16 atoms, 3×3×3 k-mesh): 11 min on 16 vCPUs (AMD EPYC).", "pydefect, finite-size charge corrections, 7 runs: 2 to 3 s each on 4 vCPUs, summing to 19 s.", "Its runs, timed or not, include those on the perfect crystal, and any on an element, but not those behind its hull of competing phases."]}}